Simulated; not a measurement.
{"formula": "K6FeBr8", "space_group": "I4/mmm", "property": "magnetic ground state among collinear orders", "method": {"name": "r²SCAN+U+rVV10 (U = 2.5 eV on Fe)", "program": "dft", "known_error": "On oxides and halides with a U in our tests, it told rightly whether a magnet has a net moment or is an antiferromagnet in 158 of 184, missed measured ordered moments by 0.3 μB on average, and gave an order to 10 of 11 that really have none. Its competing phases and elements may have used any of our builds. Put on one zero, their energies agreed within 0.13 meV per atom in nine of ten, but about one magnetic run in fifty ended in another state."}, "notes": ["The moments are spins alone, and a site's is that within a sphere whose radius is about 0.4 of its atom's shortest bond.", "In our tests on five chlorides and bromides, the gap in r²SCAN with a U was up to 1.5 eV too narrow.", "With a U, an order of the d orbitals can distort a crystal far more than it really does."], "caution": "Some of these results are doubtful; see the notes after them.", "structure": {"cell": {"a": 9.111, "c": 12.896}, "sites": [["K", "4c", 0, 0.5, 0], ["K", "8f", 0.25, 0.25, 0.25], ["Fe", "2a", 0, 0, 0], ["Br", "4d", 0, 0.5, 0.25], ["Br", "4e", 0, 0, 0.2114], ["Br", "8h", 0.2086, 0.2086, 0]], "relaxed_in": "r²SCAN+U+rVV10 (U = 2.5 eV on Fe)", "starting_structure": "a calculated one, made by putting other elements into a structure from the Materials Project or the Crystallography Open Database and relaxing it with the learned potential PET-OMat"}, "values": {"magnetic_order": "ferromagnetic", "kind_of_order_is_decided_in_this_method": false, "net_moment_μB_per_formula_unit": 4.0, "magnetisation_T": 0.087, "site_moments_μB": {"Fe": 3.69}, "list_of_orders": [{"order": "spins opposed in 2/3 of the Fe–Fe pairs at 9.11 Å", "energy_meV_per_magnetic_atom": -0.2}, {"order": "spins opposed in half of the Fe–Fe pairs at 9.11 Å", "energy_meV_per_magnetic_atom": -0.1}, {"order": "parallel spins", "energy_meV_per_magnetic_atom": 0}, {"order": "no moments", "energy_meV_per_magnetic_atom": 2406}]}, "ground_state": {"method": "r²SCAN+U+rVV10", "program": "dft", "energy_above_hull_meV_per_atom": 30}, "notes_on_the_results": {"notes": ["By their coarse meshes of k-points, the list's energies can be several meV off.", "The crystal's structure is within 0.1 Å of space group Fm-3m.", "The crystal's relaxation began in space group Fm-3m with 15 atoms in the primitive cell, and didn't keep that symmetry.", "The magnetic order is undecided, since the lowest states are too close to rank with confidence. One of them has opposed spins and no net moment, and the values are for another. The spins lie 9.1 Å or more apart and hardly couple, so they would be paramagnetic at all but the lowest temperatures.", "No state is clearly lower than this one, of those found from five collinear starts. The list's distances and energies, per Fe, are from rougher runs with fewer k-points, on the structure relaxed from parallel spins. With the full k-points, and relaxed only where that promised a gain, the best other state lies 0.2 meV per Fe lower. That is so slight that parallel spins are shown by convention. The gap depends on the order: in r²SCAN+U+rVV10 and on the same k-points, another state, with opposed spins and no net moment, has a gap that is 0.05 eV wider.", "The electrons with a U may settle in several states, and this is the lowest that a search found in this cell. The orbitals with a U have less symmetry than the starting structure, and the atoms were free to follow. A run that starts from free atoms' orbitals, with high parallel spins, ends instead in a metal. That lies 81 meV per atom above the lowest state that a search of the orbitals finds, with both on a starting guess that a learned potential had relaxed and DFT hadn't."]}}